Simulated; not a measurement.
{"formula": "MnNi3", "space_group": "C2/m", "property": "magnetocrystalline anisotropy and orbital moments", "method": {"name": "r²SCAN with spin–orbit coupling, in the projected form, by second variation, summed by tetrahedra", "program": "dft", "known_error": "On 20 ferromagnetic metals in our tests, given their measured structures and orders, it had the measured easy direction for 16 and the anisotropy constant within a factor of two for 10, but another order can reverse its sign. r²SCAN has no unique form for spins that can tilt. On 60 random magnets with small cells, in the DFT code but with smearing, older PAW data and coarser k-meshes, the spin–orbit part in its multicollinear form, which we trust less, differed from the projected form's by a median of 21%, and had the other sign for 6. In the projected form, second variation came within 10% of self-consistent runs for 56 of the 58 of those that had both."}, "notes": ["The anisotropy field is 2K/M, the magnetic hardness is √(K/μ₀M²), and the bound on the energy product is for a coercivity as large as that field.", "The anisotropy is for 0 K, and includes the dipolar energy. We haven't tested the orbital moments against measurements.", "An element's sites are numbered as they come in the structure.", "The remaining notes are on the crystal's structure and ground state.", "r²SCAN can give a metal moments that are too large, or that the real one lacks, and can choose the wrong order."], "structure": {"cell": {"a": 8.311, "b": 2.582, "c": 4.306, "beta": 101.39}, "sites": [["Mn", "2a", 0, 0, 0], ["Ni", "2d", 0, 0.5, 0.5], ["Ni", "4i", 0.2478, 0, 0.7373]], "relaxed_in": "r²SCAN", "starting_structure": "a calculated one from the Alexandria database"}, "values": {"anisotropy_constant_MJ_per_m3": 0.41, "anisotropy_energy_meV_per_magnetic_atom": 0.029, "easy_axis": "[1 0 −0.53]", "hard_axis": "[0.23 0 1]", "direction_is_clear_of_the_k_point_error": true, "anisotropy_field_T": 0.69, "magnetic_hardness_parameter": 0.48, "bound_on_the_energy_product_kJ_per_m3": 436, "spin_magnetisation_T": 1.48, "orbital_moments_μB": {"spins along [1 0 −0.53]": {"Mn": 0.013, "Ni1": 0.047, "Ni2": 0.051}, "spins along b": {"Mn": 0.018, "Ni1": 0.041, "Ni2": 0.043}}}, "measured": ["Measured on Ni3Mn (L1_2, Pm-3m): magnetic anisotropy constant 0.03 MJ/m³.", "Measured on Ni3Mn (Pm-3m): saturation magnetisation 1.09 T (0 K, atomically ordered, absolute saturation).", "Measured on Ni3Mn (L1_2, Pm-3m): saturation magnetisation 1 T.", "Measured on MnNi3 (Cu3Au(L1_2) type, ordered, Pm-3m): saturation magnetisation 1.09 T (extrapolated to 0 K, highest reported value)."], "ground_state": {"method": "r²SCAN", "program": "dft", "energy_above_hull_meV_per_atom": 108, "magnetic_order": "ferromagnetic"}, "notes_on_the_results": {"notes": ["Spin–orbit coupling is added to the collinear state by second variation. In r²SCAN the spin moments within atomic spheres are Mn 3.57, Ni1 0.76, Ni2 0.80 μB. The magnetic atoms are taken to be those of Mn, Ni1 and Ni2.", "The easiest direction is [1 0 −0.53]. Spins along b cost 0.0287 meV per magnetic atom more, and along [0.23 0 1], the hardest, 0.0571. The barrier between the first two is K = 0.41 MJ/m³, to within about 0.03 from the k-points and how they are summed.", "In meV per magnetic atom, the energy along b less that along [1 0 −0.53] is made of +0.042 from spin–orbit coupling in second variation with smearing, +0.003 from removing the smearing and −0.016 from the dipolar fields between the atoms (without a sample's shape). Half the change in each element's spin–orbit energy is Mn −0.028, Ni +0.069. That splits what two elements cause together equally between them, and would add up to the first part if second order were exact.", "Orbital moments are means over a site's atoms, projected on orthogonalised (Löwdin) atomic orbitals, in second variation, and positive where parallel to the atom's spin.", "The dipolar part is summed over the spin density of the run without spin–orbit coupling. It leaves out each atom's field on itself, taking an atom to be all the points that lie nearest to it.", "In its projected form, r²SCAN sees the spin density only along the direction that is being tested, so a tilt of the spins away from that direction has no exchange field.", "The finest k-mesh has 7,776 points. The directions' energies are summed on it by tetrahedra, which have no smearing but converge more slowly with the k-mesh. The density, the spin and orbital moments and the elements' shares have a Gaussian smearing of 0.1 eV. The PAW data and the cutoff, of 528 eV, are the defaults of the DFT code.", "The remaining notes are on the crystal's structure and ground state.", "The crystal lies 108 meV per atom above another structure of this formula, a measured one (COD 1523338) in space group Pm-3m."]}, "run_times": {"this_property": ["r²SCAN single point (4 atoms, 972 k-points, spin-polarised): 29 s on 4 vCPUs (Intel Xeon).", "NumPy and SciPy, dipolar sum over the spin density: 2 s on 4 vCPUs (Intel Xeon).", "r²SCAN single point with force-theorem magnetic anisotropy, continued from the converged state (4 atoms, 972 k-points, 7,776-point k-mesh for the non-self-consistent bands, spin-polarised): 7.5 min on 4 vCPUs (Intel Xeon).", "Together these used 32 vCPU-minutes."]}}